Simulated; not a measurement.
{"formula": "Sr2PtRhN2", "space_group": "Pmmm", "property": "relaxed structure and formation energy", "method": {"name": "r²SCAN", "program": "dft", "known_error": "On compounds other than oxides and halides in our tests, it missed measured formation enthalpies by 0.06 eV per atom and volumes by 1.6% on average. Its competing phases and elements may have used one too. Put on one zero, their energies agreed within 0.13 meV per atom in nine of ten, but about one magnetic run in fifty ended in another state."}, "notes": ["A learned potential took the relaxation's first steps, and DFT finished it. No distortion of lower symmetry was looked for, except any that an order of spins or orbitals brings, so the crystal may be unstable against one.", "The values with spin–orbit coupling rest on a further run, with no atom moved. All the others leave it out.", "The hull is built from a list of measured and predicted phases of these elements, in the same method. Most of those were relaxed by a learned potential and then loosely by DFT, which in a few left the potential's cell as it was.", "In our tests the cohesive energies of 22 transition metals missed by 0.4 eV per atom on average, and a compound carries its elements' errors in proportion.", "The states at the Fermi level are averaged over about 0.1 eV.", "A label such as N1 counts that element's sites, in the structure's order.", "The formation energy is relative to fcc Sr (ferromagnetic in r²SCAN, unlike the real metal; the moments lower that metal by about 8 meV per Sr atom), fcc Pt, fcc Rh and N₂ molecules.", "Our list of phases has no other structure of this formula, so none was compared."], "structure": {"cell": {"a": 3.778, "b": 3.806, "c": 7.761}, "sites": [["Sr", "2q", 0, 0, 0.2545], ["Pt", "1f", 0.5, 0.5, 0], ["Rh", "1h", 0.5, 0.5, 0.5], ["N", "1b", 0.5, 0, 0], ["N", "1g", 0, 0.5, 0.5]], "relaxed_in": "r²SCAN", "before_relaxation": {"source": "a calculated one from the Open Quantum Materials Database", "space_group": "Pmmm", "cell": {"a": 3.819, "b": 3.83, "c": 7.647}, "sites": [["Sr", "2q", 0, 0, 0.2544], ["Pt", "1f", 0.5, 0.5, 0], ["Rh", "1h", 0.5, 0.5, 0.5], ["N", "1b", 0.5, 0, 0], ["N", "1g", 0, 0.5, 0.5]]}}, "values": {"formation_energy_eV_per_atom": -0.748, "energy_above_hull_meV_per_atom": 0, "cohesive_energy_eV_per_atom": 4.8, "band_gap_eV": 0.0, "states_at_fermi_level_per_eV_per_atom": 0.3, "unenhanced_sommerfeld_coefficient_mJ_per_K2_per_mol_of_atoms": 0.7, "density_g_per_cm3": 7.46, "volume_Å3_per_atom": 18.6, "magnetic_order": "none", "formation_energy_with_spin_orbit_eV_per_atom": -0.738, "band_gap_with_spin_orbit_eV": 0.0, "states_at_fermi_level_with_spin_orbit_per_eV_per_atom": 0.3, "dimensions_of_bonding": 3, "is_polar": false, "nearest_neighbours_Å": {"Rh–N": 1.89, "Pt–N": 1.9, "Sr–N": 2.69}, "neighbours": {"Sr": "4 N (2 at 2.69 and 2 at 2.73 Å), 4 Rh at 3.29 Å and 4 Pt at 3.33 Å", "Pt": "2 N at 1.90 Å (180° apart) and 8 Sr at 3.33 Å", "Rh": "2 N at 1.89 Å (180° apart) and 8 Sr at 3.29 Å", "N1": "2 Pt at 1.90 Å (180° apart) and 4 Sr at 2.73 Å [NPt₂Sr₄ octahedron]", "N2": "2 Rh at 1.89 Å (180° apart) and 4 Sr at 2.69 Å [NRh₂Sr₄ octahedron]"}, "shortest_distances_of_other_pairs_Å": {"Sr–Sr": 3.78, "Pt–Pt": 3.78, "Rh–Rh": 3.78, "Pt–Rh": 3.88}, "lowest_mixture_of_other_formulas": [{"formula": "SrPtN", "space_group": "P4_2/mmc", "share_of_atoms": 0.5, "formation_energy_eV_per_atom": -0.824, "structure_is_from": "Alexandria"}, {"formula": "SrRhN", "space_group": "P4_2/mmc", "share_of_atoms": 0.5, "formation_energy_eV_per_atom": -0.658, "structure_is_from": "Alexandria"}], "energy_above_that_mixture_meV_per_atom": -7}, "notes_on_the_results": {"notes": ["Through its 4 N, Sr shares edges with 2 Sr, and corners with 8 Sr (Sr–N–Sr 87 to 180°). That count leaves out Pt and Rh.", "No lower state came from starting with parallel or opposed spins."]}, "run_times": {"relaxation_and_ground_state": ["The learned potential PET-MAD, first guess at the structure, which DFT may not use (6 atoms): 13 s on 4 vCPUs (AMD EPYC).", "r²SCAN single point, 14 runs: from 9 s (6 atoms, 294 k-points, light settings) to 27 s (12 atoms, 160 k-points, spin-polarised, light settings) on 4 vCPUs (AMD EPYC), summing to 3.8 min.", "r²SCAN relaxation (6 atoms, 360 k-points, 5 steps): 20 s on 4 vCPUs (AMD EPYC).", "r²SCAN single point with band energies (6 atoms, 384 k-points, bands at 304 k-points): 7 s on 16 vCPUs (AMD EPYC).", "r²SCAN single point with density of states (6 atoms, 160 k-points, 1,280-point k-mesh for the density of states): 19 s on 4 vCPUs (AMD EPYC).", "r²SCAN+SOC single point with density of states (6 atoms, 160 k-points, 1,280-point k-mesh for the density of states): 19 s on 16 vCPUs (AMD EPYC).", "Together these used 26 vCPU-minutes."]}}